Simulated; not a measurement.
{"formula": "Ba3Au3Ga2", "space_group": "Cmcm", "property": "relaxed structure and formation energy", "method": {"name": "r²SCAN", "program": "dft", "known_error": "On alloys and other crystals with few anions or none in our tests, it missed measured formation enthalpies by 0.05 eV per atom and volumes by 1.5% on average. Its competing phases and elements may have used any of our builds. Put on one zero, their energies agreed within 0.13 meV per atom in nine of ten, but about one magnetic run in fifty ended in another state."}, "notes": ["A learned potential took the relaxation's first steps, and DFT finished it. No distortion of lower symmetry was looked for, except any that an order of spins or orbitals brings, so the crystal may be unstable against one.", "The values with spin–orbit coupling rest on a further run, with no atom moved. All the others leave it out.", "The hull is built from a list of measured and predicted phases of these elements, in the same method. Most of those were relaxed by a learned potential and then loosely by DFT, which in a few left the potential's cell as it was.", "In our tests the cohesive energies of 22 transition metals missed by 0.4 eV per atom on average, and a compound carries its elements' errors in proportion.", "The states at the Fermi level are averaged over about 0.1 eV.", "A label such as Ba1 counts that element's sites, in the structure's order.", "The formation energy is relative to bcc Ba, fcc Au and α-Ga.", "Our list of phases has no other structure of this formula, so none was compared."], "values": {"formation_energy_eV_per_atom": -0.667, "energy_above_hull_meV_per_atom": 83, "cohesive_energy_eV_per_atom": 3.42, "band_gap_eV": 0.0, "states_at_fermi_level_per_eV_per_atom": 0.61, "unenhanced_sommerfeld_coefficient_mJ_per_K2_per_mol_of_atoms": 1.43, "density_g_per_cm3": 8.18, "volume_Å3_per_atom": 28.97, "magnetic_order": "none", "formation_energy_with_spin_orbit_eV_per_atom": -0.675, "band_gap_with_spin_orbit_eV": 0.0, "states_at_fermi_level_with_spin_orbit_per_eV_per_atom": 0.6, "dimensions_of_bonding": 3, "is_polar": false, "nearest_neighbours_Å": {"Au–Ga": 2.61, "Ba–Au": 3.31}, "neighbours": {"Ba1": "5 Au (2 at 3.31, 2 at 3.34 and 1 at 3.78 Å), 4 Ga at 3.62 Å and 6 Ba (4 at 4.22 and 2 at 4.27 Å)", "Ba2": "7 Au at 3.42 to 3.74 Å, 4 Ga (2 at 3.47, 1 at 3.51 and 1 at 3.55 Å) and 4 Ba (1 at 3.82, 2 at 4.22 and 1 at 4.27 Å)", "Au1": "2 Ga at 2.89 Å (125° apart) and 7 Ba (2 at 3.31, 4 at 3.57 and 1 at 3.78 Å)", "Au2": "3 Ga (2 at 2.61 and 1 at 2.79 Å), 6 Ba at 3.34 to 3.74 Å and 3 Au (2 at 3.74 and 1 at 3.81 Å)", "Ga": "4 Au (2 at 2.61, 1 at 2.79 and 1 at 2.89 Å) and 6 Ba at 3.47 to 3.62 Å"}, "shortest_distances_of_other_pairs_Å": {"Ga–Ga": 3.89}, "lowest_mixture_of_other_formulas": [{"formula": "BaAuGa", "space_group": "P2_13", "share_of_atoms": 0.75, "formation_energy_eV_per_atom": -0.738, "structure_is_from": "OQMD"}, {"formula": "BaAu", "space_group": "Pnma", "share_of_atoms": 0.25, "formation_energy_eV_per_atom": -0.789, "structure_is_from": "the Materials Project"}], "energy_above_that_mixture_meV_per_atom": 83}, "structure": {"cell": {"a": 4.706, "b": 12.203, "c": 16.143}, "sites": [["Ba", "4c", 0, 0.1303, 0.25], ["Ba", "8f", 0, 0.4206, 0.102], ["Au", "4c", 0, 0.8206, 0.25], ["Au", "8f", 0, 0.1452, 0.0431], ["Ga", "8f", 0, 0.2884, 0.5913]], "relaxed_in": "r²SCAN", "before_relaxation": {"source": "a calculated one from the Alexandria database", "space_group": "Cmcm", "cell": {"a": 4.732, "b": 12.299, "c": 16.373}, "sites": [["Ba", "4c", 0, 0.1362, 0.25], ["Ba", "8f", 0, 0.4229, 0.1036], ["Au", "4c", 0, 0.83, 0.25], ["Au", "8f", 0, 0.1399, 0.0427], ["Ga", "8f", 0, 0.2856, 0.5895]]}}, "notes_on_the_results": {"notes": ["No lower state came from starting with parallel or opposed spins."]}, "run_times": {"relaxation_and_ground_state": ["The learned potential PET-MAD, first guess at the structure, which DFT may not use (16 atoms): 13 s on 4 vCPUs (AMD EPYC).", "r²SCAN single point, 2 runs (16 atoms): 32 s (24 k-points, spin-polarised) and 43 s (96 k-points, light settings) on 4 vCPUs (Intel Xeon).", "r²SCAN single point, 9 runs: from 19 s (16 atoms, 192 k-points) to 77 s (32 atoms, 48 k-points, spin-polarised, light settings) on 16 vCPUs, summing to 5.6 min.", "r²SCAN relaxation (16 atoms, 96 k-points, 6 steps): 32 s on 16 vCPUs (Intel Xeon).", "r²SCAN single point with band energies (16 atoms, 120 k-points, bands at 112 k-points): 40 s on 16 vCPUs (Intel Xeon).", "r²SCAN single point with density of states (16 atoms, 54 k-points, 432-point k-mesh for the density of states): 17 s on 16 vCPUs (AMD EPYC).", "r²SCAN+SOC single point with density of states (16 atoms, 54 k-points, 432-point k-mesh for the density of states): 89 s on 16 vCPUs (Intel Xeon).", "Together these used 2.4 vCPU-hours."]}}